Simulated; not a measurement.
{"fragment": "F", "formula": "F", "face": "TaSi₂(10-12)", "about": "Part of a network of reactions for the thermal atomic layer deposition of TaSi2 on itself. The slab was cut from the crystal at rev-vdW-DF2's lattice (a = 4.800, c = 6.586 Å), and is 7.6 Å thick, with its lowest 52% of atoms held and Si outermost. In rev-vdW-DF2 it had the lowest surface energy of 24 endings of 6 low-index faces that aren't polar, each in its smallest cell, at chemical potentials midway between those of the film's equilibria with its two neighbouring solids. In rev-vdW-DF2's tests of this slab with Cl, CO and an adatom, a finer k-mesh than the energies' moved an energy of adsorption by up to 0.009 eV (0.6%), a wider cell (where the site was the same) by 0.01 eV (0.7%), and more held layers by 0.06 eV (3.8%), where the percentages are of those energies' mean size.", "method": "Plane-wave PAW DFT. rev-vdW-DF2 made the structures and vibrations, from starts that learned potentials proposed, and r²SCAN+rVV10, optB88-vdW and RPBE are single points on those structures. optB88-vdW is close kin to rev-vdW-DF2, so their agreement shows little, and RPBE has no dispersion, so it binds large fragments too weakly. A star marks what is adsorbed. Each fragment is alone in its cell on a clean face, where a film that grows is crowded and rough. Energies are electronic, with no zero-point energy unless they say so. The slab is Ta27Si60, with its lowest 45 atoms held, in a cell of 1.53 nm² by 22.5 Å, with a dipole correction. Its k-mesh is 2×2 shifted for structures and 3×3 shifted for energies, which are extrapolated from a Gaussian smearing of 0.2 eV. Each energy had a search for lower electronic states. rev-vdW-DF2's also tested for a magnet, and the other methods have spin only where it found one. Free molecules and solids were relaxed in rev-vdW-DF2 too, in cells and meshes of their own, and each method has one cutoff for them and the slab. Atoms count as bonded within 1.22 times the sum of their covalent radii plus 0.1 Å, and hollows of different stacking aren't told apart. Wavenumbers are with the slab held still, so by the reduced mass the stretch of a bond to one of its atoms is too low, by up to about half where that atom is much the lighter.", "search": "The learned potential PET-MAD relaxed 32 starts, which were made by docking it at random sites. Another learned potential relaxed 48 more starts. DFT relaxed 5 of the proposed structures.", "known_errors": ["Against 9 binding energies of H, O and small molecules on Ru, Rh and Ir, derived from measurements, the mean absolute error was 0.33 eV (29% of the mean size) in rev-vdW-DF2, 0.49 (43%) in r²SCAN+rVV10, 0.33 (29%) in optB88-vdW and 0.29 (25%) in RPBE. In rev-vdW-DF2, all of them were too strong. RPBE's error is mostly that of NH₃ and two alkanes, which it binds too weakly or not at all. In rev-vdW-DF2, 7 differences between them of over 0.2 eV (0.61 on average) were 25% off, and 100% had the right sign. So rev-vdW-DF2 missed our pass mark (0.2 eV and 25%, with differences under 50% off and 85% right in sign). Trends between faces are barely tested. No measured case had a halogen, a precursor or a large ligand, or was on Mo or a compound.", "A random 75 early fragments were searched again, about three times as hard and from another seed. In rev-vdW-DF2 that found a state over 0.1 eV lower (3% of a mean formation energy) in 6 of them, by at most 0.8 eV. The larger ones among them had had about 50 to 65 starts on PET-MAD, where later ones have 112."], "adsorption_energy_eV": {"reaction": "F(g) → F*", "unpaired_electrons_in_the_gas": 1, "rev-vdW-DF2": -5.09, "r²SCAN+rVV10": -4.93, "optB88-vdW": -5.09, "RPBE": -4.71, "range": "0.38 eV, 8% of their mean size (0.16 eV without RPBE)", "signs": "agree"}, "formation_energy_eV": {"reaction": "HF(g) → F* + 0.5 H2(g)", "rev-vdW-DF2": -1.2, "r²SCAN+rVV10": -1.26, "optB88-vdW": -1.29, "RPBE": -1.03, "range": "0.26 eV, 22% of their mean size (0.09 eV without RPBE)", "signs": "agree"}, "desorption": {"about": "Whole, by detailed balance with an ideal gas, assuming that every collision sticks with no barrier, on 15 sites a nm². It may react sooner. The adsorbate's atoms vibrate harmonically on a rigid slab, with imaginary modes and those under 50 cm⁻¹ raised to that, which understates the entropy of what is loosely bound.", "°C": [200, 300, 400], "rev-vdW-DF2_zero_point_change_on_adsorbing_eV": 0.05, "free_energy_of_adsorption_at_10_Pa_eV": {"rev-vdW-DF2": [-4.08, -3.87, -3.67], "r²SCAN+rVV10": [-3.92, -3.71, -3.5], "optB88-vdW": [-4.07, -3.87, -3.66], "RPBE": [-3.69, -3.49, -3.28]}, "log10_rate_constant_per_s": {"rev-vdW-DF2": [-39.2, -29.8, -23.3], "r²SCAN+rVV10": [-37.5, -28.4, -22.0], "optB88-vdW": [-39.1, -29.8, -23.2], "RPBE": [-35.1, -26.4, -20.4], "range": [4.1, 3.4, 2.9], "range_without_RPBE": [1.7, 1.4, 1.3]}}, "in_rev-vdW-DF2": {"bonded": "F to 1 Si", "bonds_to_the_slab_Å": {"F1–Si(s)": [1.63]}, "bader_charge_e": -0.87, "work_function_eV": {"clean": 4.94, "with_it": 5.18}, "largest_move_of_a_slab_atom_Å": 0.27, "wavenumbers_cm-1": "113 132 599", "poses_and_their_eV_above_it_on_the_structures_mesh": [["F to 1 Si", 0.0], ["F to 1 Si", 0.03], ["F to 1 Si and 1 Ta", 0.09]], "structure_Å": "F1 0.00 0.00 1.70; Si(s) -0.36 0.35 0.14"}, "run_times": ["a search for a fragment's poses with the learned potential PET-MAD (88 atoms): 52 s on 16 vCPUs (AMD EPYC).", "relaxations with a learned potential, and not DFT (88 atoms): 4 s on one shared H100.", "rev-vdW-DF2 relaxation of a slab, 6 runs (87 to 88 atoms): 36 to 116 s each on 16 vCPUs (AMD EPYC).", "rev-vdW-DF2 single point on a slab, with a search for lower electronic states, 3 runs (87 to 88 atoms): 24 to 279 s each on 16 vCPUs (AMD EPYC).", "r²SCAN+rVV10 single point on a slab, with a search for lower electronic states, 2 runs (87 to 88 atoms): 109 to 135 s each on 16 vCPUs (AMD EPYC).", "optB88-vdW single point on a slab, with a search for lower electronic states, 2 runs (87 to 88 atoms): 44 to 45 s each on 16 vCPUs (AMD EPYC).", "RPBE single point on a slab, with a search for lower electronic states, 2 runs (87 to 88 atoms): 38 to 39 s each on 16 vCPUs (AMD EPYC).", "rev-vdW-DF2 force constants of an adsorbate by finite differences in the DFT code (88 atoms): 80 s on 16 vCPUs (AMD EPYC)."]}